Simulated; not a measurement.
{"formula": "CaHgSn", "space_group": "P6_3mc", "property": "barrier to an atom's migration", "of": {"atom": "Ca", "mechanism": "vacancy", "path": "the easiest that leads in all three directions"}, "method": {"name": "r²SCAN in a supercell, on paths from nudged elastic bands in the learned potential PET-MAD", "program": "The DFT code, with UPET 0.3.1 and ASE 3.30 for the paths", "known_error": ""}, "notes": ["The barrier is the least energy, above the lowest form of one isolated vacancy, at which the hops that were found join into one network in three directions. The energy to make the vacancy, its binding to other defects, and zero-point motion are left out.", "The supercell has 54 atoms and repeats every 11.4 Å, with the crystal's lattice held. The vacancy is neutral, since the crystal is a metal.", "The potential's own figures and the size corrections come from structures that the learned potential PET-MAD relaxed and DFT didn't. The potential was trained on r²SCAN.", "Each energy has its own size correction, for the strain between the defect and its periodic copies, which the potential finds in a cell of 216 atoms.", "The search follows a limited number of forms and hops, and can miss a lower path.", "Fixed settings of the search for hops, unless a run says otherwise: BFGS relaxes the defect's forms to 0.015 eV/Å or for 150 steps, whichever comes first. Each hop is first relaxed halfway along, in up to 5 of the roomiest ways past the atoms in between. Only hops that may bear on a barrier, and a few more, get a band, by one of those ways. Another way gets one only if its middle lies below that band's top, so a lower way can be missed. A band starts with 5 to 9 images between its ends, and has springs of 1 eV/Å² and the improved tangent. FIRE moves it to 0.3 eV/Å or for 25 steps, and then, with its top image climbing and looser limits for the others, to 0.04 eV/Å or for 80 steps. A band that passes a resting place is split there. A top image that hasn't settled is then moved on its own, by BFGS. A hop is given up if its ends relax to other places, if over 0.12 eV/Å is left on its top image, or if an atom jumps over 2.2 Å between images. In a larger cell BFGS relaxes each form and saddle to 0.01 eV/Å or for 110 steps, with a saddle kept from moving along its unstable mode, or along its band if none is found. It counts as lost there if its fastest atom's distance to one of its 4 nearest neighbours changes by over 0.3 Å. Any band still running 120 minutes into the search is stopped, and so is any relaxation at 180 minutes.", "Fixed settings of the denser bands in PET-MAD: up to 12 hops that still have no saddle, and may decide the easiest path or the barrier that was asked for, get such bands from two starts, and keep the lower. Those have 7 to 35 images between their ends, whatever number the run has set, and springs of 5 eV/Å². FIRE moves them whole for up to 250 steps, and only then do their top images climb, by BFGS. They are given up 220 minutes into the search, and in this potential the search's other two limits on time are 180 minutes longer than usual.", "Fixed settings of DFT's correction of a hop: it takes up to 10 quasi-Newton steps, which start from the potential's force constants and move no atom over 0.2 Å. They end once the next is predicted to change the energy by under 0.02 eV, or 0.06 after the last that is allowed, and that change is added. A saddle whose first forces reach 0.15 eV/Å (rms) is also tested by a step off it, if any step is left.", "The values leave out spin–orbit coupling."], "values": {"barrier_in_all_three_directions_eV": 1.8, "hops_calculated_in_DFT": [{"between": "two Ca sites", "length_Å": 3.9, "direction": "along c", "saddle_above_the_lowest_form_eV": 1.56}, {"between": "two Ca sites", "length_Å": 4.83, "direction": "along a", "saddle_above_the_lowest_form_eV": 1.8}], "neighbours_of_the_moving_atom": {"at_the_limiting_saddle": "4 Hg at 2.87 to 3.28 Å and 4 Sn at 2.89 to 3.28 Å", "nearest_other_atom_there": "Ca at 3.44 Å", "nearest_Hg_there_had_they_not_moved": "2.33 to 3.43 Å", "nearest_Hg_when_it_is_on_its_lattice_site": "3 at 3.14 Å"}, "size_correction_in_the_barrier_eV": 0.01, "by_the_learned_potential_alone": {"barrier_in_all_three_directions_eV": 1.77, "energies_along_the_limiting_hop_without_size_correction_eV": [0.0, 0.3, 0.93, 1.45, 1.71, 1.76, 1.72, 1.49, 1.0, 0.34, 0.0], "limiting_hop_bows_by_Å": 1.0}}, "structure": {"cell": {"a": 4.834, "c": 7.809}, "sites": [["Ca", "2a", 0, 0, 0], ["Hg", "2b", "1/3", "2/3", 0.1854], ["Sn", "2b", "1/3", "2/3", 0.7873]], "relaxed_in": "r²SCAN", "starting_structure": "a calculated one from the Materials Project"}, "ground_state": {"method": "r²SCAN", "program": "dft", "energy_above_hull_meV_per_atom": 0, "magnetic_order": "none"}, "notes_on_the_results": {"notes": ["For the lowest vacancy and the other saddle, DFT's energy is that of a structure which the potential relaxed and DFT didn't, since DFT's forces on it were already small. Only hops between Ca's own sites were tried, though in an alloy a path through another element's may be lower.", "On the potential's vacancy and saddle, r²SCAN found forces of 0.05 eV/Å (rms). Relaxing the saddle in r²SCAN moved atoms by up to 0.05 Å. That took 1 step for the saddle.", "Of 3 candidate hops, the potential has a finished band for 2. Those with no finished band include one of 6.21 Å along ⟨201⟩, whose roughly relaxed middle lies at 4.10 eV.", "The easiest path, which crosses the crystal along c, takes 1.56 eV, by a calculation that rests partly on structures which only the potential relaxed.", "In the supercell the potential has 1.54 eV for the saddle that limits its own easiest path, and on the same structures, with no atom moved, a second potential, PET-OMat, has 1.61 eV."]}, "run_times": {"this_property": ["The learned potential PET-MAD, relaxations and nudged elastic bands for a vacancy's hops, then single points of the smaller cell in PET-OMat (53 atoms, at least 2 paths, minima and saddles relaxed again with 215 atoms): 88 s on 16 vCPUs (Intel Xeon).", "The learned potential PET-MAD, finite-difference Hessian to precondition DFT's steps, 3 runs (53 atoms): 26 to 32 s each on 4 vCPUs (Intel Xeon), summing to 85 s.", "r²SCAN single point, 4 runs (53 atoms, 50 k-points): 81 s to 2.1 min each on 16 vCPUs (Intel Xeon), summing to 7.1 min.", "Together these used 2.4 vCPU-hours."]}}